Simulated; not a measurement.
{"formula": "Rh2CuSn", "space_group": "Fm-3m", "property": "relaxed structure and ground state", "method": {"name": "PBE+D3", "program": "dft", "in_general": "The crystal is relaxed with density functional theory in a plane-wave PAW code, using PBE+D3, with spin. That is PBE, a GGA functional, with the D3(BJ) correction for dispersion forces. DFT starts from a learned potential's guess (PET-MAD or PET-OMat) where that lies near the starting structure, and from the starting structure too where the guess goes far. A few collinear magnetic orders are tried wherever a moment survives, and the relaxation keeps the starting symmetry unless such an order lowers it. All this is at 0 K, for perfectly ordered crystals, without zero-point energy, spin–orbit coupling or a Hubbard U."}, "values": {"volume_Å3_per_atom": 14.48, "density_g_per_cm3": 11.13, "formation_energy_eV_per_atom": -0.368, "band_gap_eV": 0.0, "magnetic_order": "none"}, "structure": {"cell": {"a": 6.142}, "sites": [["Rh", "8c", 0.25, 0.25, 0.25], ["Cu", "4a", 0, 0, 0], ["Sn", "4b", 0.5, 0.5, 0.5]], "relaxed_in": "PBE+D3", "starting_structure": "a measured one from the Crystallography Open Database", "before_relaxation": {"space_group": "Fm-3m", "cell": {"a": 6.146}, "sites": [["Rh", "8c", 0.25, 0.25, 0.25], ["Cu", "4a", 0, 0, 0], ["Sn", "4b", 0.5, 0.5, 0.5]]}}, "measured": ["Measured at an unlisted temperature: a = 6.146 Å (Suits, Solid State Communications 18, 423, 1976; COD 1525353). The relaxed volume is 0.2% smaller."], "notes_on_the_results": {"notes": ["Relaxed Rh₂CuSn: space group Fm-3m, 4 atoms in the primitive cell, 14.48 Å³ per atom, 11.13 g/cm³", "Neighbours: Rh has 4 Sn at 2.66 Å, 4 Cu at 2.66 Å and 6 Rh at 3.07 Å. Cu has 8 Rh at 2.66 Å and 6 Sn at 3.07 Å. Sn has 8 Rh at 2.66 Å and 6 Cu at 3.07 Å.", "Formation energy: −0.368 eV per atom, from fcc Rh (space group Fm-3m), fcc Cu (space group Fm-3m) and white Sn (space group I4_1/amd; PBE+D3 puts this form 49 meV per atom lower than grey Sn).", "Magnetism: no moments. No lower state came from starting with parallel spins.", "Band gap (PBE+D3): none, so it is a metal. The density of states at the Fermi level, averaged over about 0.1 eV, is 0.41 per eV per atom."]}, "run_times": {"this_calculation": ["PBE+D3 single point, 4 runs (4 atoms): from 4 s (6×6×6 k-mesh, spin-polarised) to 5 s (8×8×8 k-mesh, spin-polarised, light settings) on 4 vCPUs (Intel Xeon), summing to 17 s.", "PBE+D3 relaxation, 2 runs (4 atoms, 4 steps): 5 s (9×9×9 k-mesh) and 11 s (15×15×15 k-mesh) on 4 vCPUs (Intel Xeon).", "PBE+D3 single point with band energies (4 atoms, 9×9×9 k-mesh, bands at 132 k-points): 5 s on 4 vCPUs (Intel Xeon).", "s-dftd3, D3 dispersion energies at several volumes (4 atoms): 1 s on 4 vCPUs (Intel Xeon).", "Together these used 2.6 vCPU-minutes."]}}